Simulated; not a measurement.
{"formula": "KPu2Br8", "space_group": "P-1", "property": "relaxed structure and formation energy", "method": {"name": "r²SCAN+U (U = 1 eV on Pu)", "program": "dft", "known_error": "On 18 oxides and halides of Np and Pu in our tests, each left out of the fit of its elements' energies, it missed measured formation enthalpies by 0.04 eV per atom on average, but, partly against estimated enthalpies, it put some halides 0.05 to 0.27 too low."}, "notes": ["A learned potential took the relaxation's first steps, and DFT finished it. No distortion of lower symmetry was looked for, except any that an order of spins or orbitals brings, so the crystal may be unstable against one.", "The values with spin–orbit coupling rest on a further run, with no atom moved and the spins started along c. All the others leave it out.", "The hull is built from a list of measured and predicted phases of these elements, in the same method. Most of those were relaxed by a learned potential and then loosely by DFT, which in a few left the potential's cell as it was.", "The energies of the metals with a U, and of O₂, F₂ and Cl₂, each have a shift that is fitted to measured formation enthalpies.", "The density takes Pu's mass number as 244.", "The states at the Fermi level are averaged over about 0.1 eV.", "A label such as Br1 counts that element's sites, in the structure's order.", "The formation energy is relative to bcc K, Pu's fitted energy and solid Br₂.", "Our list of phases has no other structure of this formula, so none was compared.", "The moments on plutonium are the spins alone, without the orbital moment, which opposes the spin and is usually as large or larger. The real moments on plutonium, and their order, may be quite different, or they may vanish.", "Plutonium has no stable isotope, so this crystal is radioactive.", "Its two gaps alone don't show whether spin–orbit coupling has inverted the bands.", "The formation energy isn't corrected for spin–orbit coupling.", "r²SCAN+U can choose the wrong magnetic order, or give one to a crystal that really has none."], "caution": "Some of these results are doubtful; see the notes after them.", "values": {"formation_energy_eV_per_atom": -1.794, "energy_above_hull_meV_per_atom": 32, "band_gap_eV": 0.0, "states_at_fermi_level_per_eV_per_atom": 0.51, "unenhanced_sommerfeld_coefficient_mJ_per_K2_per_mol_of_atoms": 1.21, "density_g_per_cm3": 4.78, "volume_Å3_per_atom": 36.85, "magnetic_order": "ferromagnetic", "kind_of_order_is_decided_in_this_method": false, "net_moment_μB_per_formula_unit": 9.0, "band_gap_with_spin_orbit_eV": 0.05, "dimensions_of_bonding": 3, "is_polar": false, "nearest_neighbours_Å": {"Pu–Br": 2.73, "K–Br": 3.27}, "neighbours": {"K": "6 Br (2 at 3.27, 2 at 3.42 and 2 at 3.47 Å)", "Pu": "7 Br at 2.73 to 2.96 Å", "Br1": "2 Pu at 2.93 and 2.96 Å (106° apart) and 1 K at 3.42 Å", "Br2": "1 Pu at 2.73 Å and 1 K at 3.27 Å", "Br3": "2 Pu at 2.94 and 2.96 Å (108° apart) and 1 K at 3.47 Å", "Br4": "2 Pu at 2.90 and 2.91 Å (101° apart)"}, "lowest_mixture_of_other_formulas": [{"formula": "PuBr3", "space_group": "C2/m", "share_of_atoms": 0.545, "formation_energy_eV_per_atom": -1.983, "structure_is_from": "the Materials Project"}, {"formula": "K2PuBr6", "space_group": "P2_1/c", "share_of_atoms": 0.409, "formation_energy_eV_per_atom": -1.82, "structure_is_from": "Alexandria"}, {"formula": "Br2", "share_of_atoms": 0.045}], "energy_above_that_mixture_meV_per_atom": 32}, "structure": {"cell": {"a": 7.027, "b": 7.257, "c": 8.416, "alpha": 75.87, "beta": 82.89, "gamma": 77.62}, "sites": [["K", "1a", 0, 0, 0], ["Pu", "2i", 0.3101, 0.3207, 0.4374], ["Br", "2i", 0.0711, 0.7162, 0.3854], ["Br", "2i", 0.1605, 0.3005, 0.1596], ["Br", "2i", 0.3568, 0.9457, 0.6816], ["Br", "2i", 0.4172, 0.4263, 0.72]], "relaxed_in": "r²SCAN+U (U = 1 eV on Pu)", "before_relaxation": {"source": "a calculated one from the Alexandria database", "space_group": "C2/m", "cell": {"a": 13.139, "b": 8.624, "c": 8.295, "beta": 103.23}, "sites": [["K", "2a", 0, 0, 0], ["Pu", "4i", 0.2639, 0, 0.5164], ["Br", "4i", 0.1873, 0, 0.7955], ["Br", "4i", 0.3526, 0, 0.254], ["Br", "8j", 0.1136, 0.2273, 0.3566]]}}, "notes_on_the_results": {"notes": ["The crystal's relaxation moved far from the starting structure.", "The crystal's relaxation began in space group C2/m with 11 atoms in the primitive cell, and didn't keep that symmetry.", "Through its 7 Br, Pu shares edges with 3 Pu. That count leaves out K.", "The magnetic order is undecided, since the lowest states are too close to rank with confidence.", "Occupations of the f shells' natural orbitals, out of 1 for each spin, with U = 1 eV on Pu: Pu, majority 0.99 × 4, 0.61, 0.15, 0.08 and minority 0.07, 0.05, 0.04, 0.03 × 2, 0.01 × 2. These 5f orbitals are found without spin–orbit coupling, which would mix them, so the real states are combinations of them.", "The electrons with a U may settle in several states, and this is the lowest that a search found in this cell. The orbitals with a U have less symmetry than the starting structure, and the atoms were free to follow. An order of f orbitals can distort a crystal far more here than it really does.", "Any gap is under 0.05 eV. Its Fermi level lies about 0.1 eV above a gap of about 0.5 eV, with 1 electron between them for every 11 atoms, and about 0.2 eV below a gap of about 0.6 eV, with 1 hole between them for every 11 atoms.", "The crystal comes out as a metal with its U, which suits insulators: a U favours moments, and an order of charges or orbitals that would open a gap can be missed."]}, "run_times": {"relaxation_and_ground_state": ["The learned potential PET-OMat, first guess at the structure, which DFT may not use (11 atoms): 7 s on 4 vCPUs (Intel Xeon).", "r²SCAN+U single point, 9 runs (11 atoms, spin-polarised): from 24 s (18 k-points, light settings) to 3.9 min (32 k-points) on 4 vCPUs (Intel Xeon), summing to 18 min.", "r²SCAN+U single point, 23 runs (spin-polarised, light settings): from 25 s (22 atoms, 24 k-points) to 45 min (44 atoms, 12 k-points) on 16 vCPUs (Intel Xeon), summing to 2.0 h.", "r²SCAN+U search for the lowest filling of the orbitals, 3 runs (11 atoms, spin-polarised, light settings): from 1.8 min (8 k-points) to 5.4 min (9 k-points) on 4 vCPUs (Intel Xeon), summing to 9.6 min.", "r²SCAN+U relaxation, with its SCF unconverged, 5 runs (spin-polarised): from 3.1 min (11 atoms, 100 k-points) to 15 min (22 atoms, 140 k-points) on 16 vCPUs (Intel Xeon), summing to 45 min.", "r²SCAN+U relaxation, 2 runs (11 atoms, 100 k-points, spin-polarised): 9.1 min (8 steps) and 85 min (31 steps) on 16 vCPUs (Intel Xeon).", "r²SCAN+U relaxation, 4 runs (spin-polarised, 2 steps): from 6.0 min (11 atoms, 100 k-points) to 45 min (22 atoms, 140 k-points) on 32 vCPUs (Intel Xeon), summing to 72 min.", "r²SCAN+U single point with band energies, 3 runs (11 atoms, 280 k-points, spin-polarised): from 2.1 min (bands at 37 k-points) to 5.2 min (bands at 323 k-points) on 16 vCPUs (Intel Xeon), summing to 9.5 min.", "r²SCAN+U single point with density of states (11 atoms, 48 k-points, 384-point k-mesh for the density of states, spin-polarised): 1.7 min on 16 vCPUs (Intel Xeon).", "r²SCAN+U+SOC single point with density of states (11 atoms, 48 k-points, 384-point k-mesh for the density of states): 13 min on 16 vCPUs (Intel Xeon).", "r²SCAN+U+SOC single point with band energies, 2 runs (11 atoms, 48 k-points): 7.7 min (bands at 21 k-points) and 19 min (with a search for the band edges over many further k-points) on 16 vCPUs (Intel Xeon).", "Together these used 124 vCPU-hours."]}}